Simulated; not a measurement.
{"formula": "Sr4Sn3O10", "space_group": "I4/mmm", "property": "orbital make-up of the electronic states", "method": {"name": "r²SCAN, with Löwdin's projections of the states", "program": "our DFT code", "known_error": "In our tests on 61 crystals, our DFT code and VASP agreed within 0.05 eV on a centre and 1 point on a share nine times in ten, but another choice of orbitals often changes a share by 10 to 60% of itself, and typically moves a centre by 0.1 eV, or by 0.3 for an early metal's d and 0.7 for a metal's p."}, "notes": ["Our DFT code projects the states on free atoms' orbitals, made orthogonal by Löwdin's method, and our own script averages over energy, so counts and shares are approximate.", "A shell's centre is the mean energy of the middle 80% of its filled states, over all its element's atoms, and its marks are the means around their 10% and 90% points. Its count includes its share of the bonds, so a formally empty shell has one too.", "What a shell has below the lowest energy that is counted, as in the 2s bands of N, O and F, is left out, so its count can be short.", "Energies are from the valence-band top, and states are counted down to −12 eV, or −17 for Sn 5s. A shell may have gaps between its marks, so its centre is a mean and needn't be a level. Weight in a distant band can pull a mark far out, and the centre too.", "The shares of the highest filled and the lowest empty state are means over any states that are degenerate with them. Those within 0.3 eV can differ, since a flatter band nearby can outweigh that state.", "The rest of the states lies in shells that aren't named, such as most elements' outer s, or in no orbital, as between the atoms. At the lowest empty state it is so large that the named shells are a poor description. Most metals' empty p shells aren't projected on, so their neighbours' counts and shares take in part of that weight.", "The empty d shell of Sr is projected on for the shares, and not for the counts.", "The d shell of Sr is wide enough to take in part of the neighbours' states, so its weight in the filled states can be too high.", "These states are calculated without spin–orbit coupling, which would split Sn 5p.", "The remaining notes are on the crystal's structure and ground state.", "The gap in r²SCAN is typically 20 to 30% too narrow, by our tests."], "structure": {"cell": {"a": 4.063, "c": 28.777}, "sites": [["Sr", "4e", 0, 0, 0.2963], ["Sr", "4e", 0, 0, 0.4304], ["Sn", "2a", 0, 0, 0], ["Sn", "4e", 0, 0, 0.1416], ["O", "4c", 0, 0.5, 0], ["O", "4e", 0, 0, 0.0706], ["O", "4e", 0, 0, 0.2127], ["O", "8g", 0, 0.5, 0.14]], "relaxed_in": "r²SCAN", "starting_structure": "a calculated one from the Open Quantum Materials Database"}, "values": {"filled_shells": {"Sn 5s": {"electrons_per_atom": 0.6, "centre_eV": -6.7, "lower_mark_eV": -9.6, "upper_mark_eV": -4.1}, "Sn 5p": {"electrons_per_atom": 0.9, "centre_eV": -3.84, "lower_mark_eV": -5.9, "upper_mark_eV": -1.9}, "O 2p": {"electrons_per_atom": 5.2, "centre_eV": -1.77, "lower_mark_eV": -4.6, "upper_mark_eV": -0.5}}, "shares_within_0.3_eV_of_the_valence_band_top_percent": {"O 2p": 97, "Sr 4d": 2, "the rest": 1}, "shares_within_0.3_eV_of_the_conduction_band_bottom_percent": {"Sn 5s": 52, "O 2p": 11, "Sn 5p": 2, "Sr 4d": 1, "the rest": 35}, "shares_of_the_highest_filled_state_percent": {"O 2p": 99, "the rest": 1}, "shares_of_the_lowest_empty_state_percent": {"Sn 5s": 51, "O 2p": 7, "Sn 5p": 1, "the rest": 40}}, "ground_state": {"method": "r²SCAN", "program": "our DFT code", "energy_above_hull_meV_per_atom": 20, "magnetic_order": "none"}, "run_times": {"this_property": ["Our DFT code, r²SCAN single point with density of states, 2 runs (17 atoms, 6×6×6 k-mesh, 14×14×14 k-mesh for the density of states): 31 to 39 s each on 16 vCPUs (Intel Xeon).", "Of these, the runs added for the analysis of the shells used 8.3 vCPU-minutes.", "Of these, the runs added for the analysis of the band edges used 10 vCPU-minutes."]}}